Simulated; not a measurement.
{"formula": "Y3Ru2Rh", "space_group": "Cmmm", "property": "Mössbauer parameters", "of": {"nucleus": "99Ru"}, "method": {"name": "r²SCAN", "program": "dft", "known_error": "In our tests its isomer shifts missed 11 measured ones by 0.06 mm/s on average, of a range of 1.9."}, "notes": ["The parameters are for atoms at rest. Velocities are for the γ ray of 89.4 keV. The coupling is eQVzz, for the excited level's tabulated quadrupole moment Q of +231 mb (Stone, IAEA, INDC(NDS)-0833, 2021). A site's number counts its element's sites in the structure's order.", "The isomer shift is against Ru metal, from the density at the nucleus by a straight line that is fitted to the measured shifts of 11 sites. Four of those are complex ions, which we calculated in salts of our own choice. We haven't compared this nucleus's calculated couplings with measured ones."], "values": {"sites": {"Ru1": {"isomer_shift_mm_per_s": -0.18, "quadrupole_coupling_mm_per_s": 0.03}, "Ru2": {"isomer_shift_mm_per_s": -0.24, "quadrupole_coupling_mm_per_s": -0.16, "Vzz_1e21_V_per_m2": -2.07, "asymmetry": 0.12, "Vzz_axis": "along c"}, "Ru3": {"isomer_shift_mm_per_s": -0.19, "quadrupole_coupling_mm_per_s": 0.16, "Vzz_1e21_V_per_m2": 2.04, "asymmetry": 0.04, "Vzz_axis": "along c"}}, "mean_isomer_shift_mm_per_s": -0.2}, "structure": {"cell": {"a": 4.809, "b": 14.414, "c": 6.793}, "sites": [["Y", "4k", 0, 0, 0.2481], ["Y", "8n", 0, 0.3341, 0.2473], ["Ru", "2b", 0.5, 0, 0], ["Ru", "2c", 0.5, 0, 0.5], ["Ru", "4i", 0, 0.1673, 0], ["Rh", "4j", 0, 0.1666, 0.5]], "relaxed_in": "r²SCAN", "starting_structure": "a guess, made by putting other elements into another crystal's structure, and relaxing or resizing it with learned potentials"}, "ground_state": {"method": "r²SCAN", "program": "dft", "energy_above_hull_meV_per_atom": 13, "magnetic_order": "none"}, "notes_on_the_results": {"notes": ["At Ru1, a coarser mesh of k-points changes the quadrupole coupling by 0.02 mm/s.", "So its gradient, in 10²¹ V/m², isn't given as a value: Vzz = +0.37 along b and η = 0.31.", "At Ru2, a coarser mesh of k-points changes the quadrupole coupling by 0.01 mm/s.", "By Löwdin's projections, Ru1's d orbitals hold 7.56 electrons, and dxy + dx²−y² − (dxz + dyz)/2 − dz² is +0.01, with z along the axis of Vzz; Ru2's d orbitals hold 7.60 electrons, and dxy + dx²−y² − (dxz + dyz)/2 − dz² is +0.01, with z along the axis of Vzz; Ru3's d orbitals hold 7.58 electrons, and dxy + dx²−y² − (dxz + dyz)/2 − dz² is −0.01, with z along the axis of Vzz. These counts move charge from anions to cations, so they compare only between sites with like neighbours, and to about 0.03 electron. A positive imbalance makes Vzz more positive, but uneven p orbitals, which aren't counted, often outweigh it."]}, "run_times": {"this_property": ["r²SCAN single point with electric field gradients, 2 runs (12 atoms): 13 s (900 k-points) and 15 s (420 k-points) on 16 vCPUs.", "r²SCAN single point (12 atoms, 420 k-points): 26 s on 16 vCPUs (Intel Xeon).", "Together these used 14 vCPU-minutes."]}}